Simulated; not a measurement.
{"formula": "CdZnTe2", "space_group": "I-42d", "property": "point defect", "of": {"defect": "Zn on Cd's site"}, "method": {"name": "HSE06 supercell at one k-point, with the atoms held where r²SCAN+rVV10 left them after a search in PBEsol, and corrected for its size", "program": "VASP 6.6.1, with our DFT code for the band gap and the permittivities, and pydefect 0.10.1 for the correction", "known_error": "This sort of defect wasn't checked systematically, but donors' levels deeper than 0.1 eV were 0.3 eV from measured ones on average, and anion vacancies' 0.5 eV."}, "notes": ["Charges from +2 to −2 were calculated, in a supercell of 48 atoms whose images lie 11.8 Å apart. There, at one mean-value k-point, away from Γ, VASP relaxed 13 defect structures with PBEsol, and then, with r²SCAN+rVV10, the best at each charge that the defect held. A relaxation stops, often at its first step in the second functional, once it is predicted to gain under 4 meV more in the first or 8 meV in the second, and that gain is counted. One that runs out of steps may have up to 50 meV left. The size correction (after Kumagai and Oba) uses a static permittivity of 10.4 to 10.6 by axis.", "An electron that might trap itself beside it wasn't sought. Only the nearest neighbours are listed, so longer bonds may be left out.", "The remaining notes are on the crystal's structure and ground state.", "Only estimates put some other structures of this formula higher, so one may still be lower. They rest partly on a stored DFT result in VASP's r²SCAN+rVV10, shifted by a fit to the scale of our DFT code's r²SCAN+rVV10, and partly on a structure that a learned potential relaxed, and DFT didn't.", "The gap in r²SCAN+rVV10 is typically 20 to 30% too narrow, by our tests.", "With spin–orbit coupling a gap in r²SCAN+rVV10 is usually too narrow, so it needn't be nearer the real one than the gap without."], "values": {"host_band_gap_eV": 1.88, "stable_charges": [0], "transition_levels": []}, "structure": {"cell": {"a": 6.321, "c": 12.476}, "sites": [["Cd", "4a", 0, 0, 0], ["Zn", "4b", 0, 0, 0.5], ["Te", "8d", 0.2745, 0.25, 0.125]], "relaxed_in": "r²SCAN+rVV10", "starting_structure": "a calculated one from the Materials Project"}, "ground_state": {"method": "r²SCAN+rVV10", "program": "our DFT code", "energy_above_hull_meV_per_atom": 4, "magnetic_order": "none"}, "notes_on_the_results": {"notes": ["VASP then ran HSE06 on one of the defect's structures and on the perfect cell, with the atoms held. Those are the states that were stable in r²SCAN or might become so, and the hybrid hasn't tested any other charge. The valence-band top is the perfect cell's highest level, moved by r²SCAN's step from its k-point to the true top, and the gap of 1.9 eV is HSE06's by our DFT code. These values leave out spin–orbit coupling, which narrows the ground state's gap by 0.26 eV.", "The defect is neutral at every Fermi level, with no level found in the gap. No positive state was found to be stable in the gap. No negative state was found to be stable in the gap.", "Counting from the valence-band top, the study from r²SCAN+rVV10's energies, in the same gap, has no level in the gap.", "At a charge of 0, it has 4 Te at 2.68 Å, where Cd had 4 Te at 2.82 Å."]}, "run_times": {"this_property": ["Our DFT code, r²SCAN single point, 2 runs (8 atoms): 7 s (36 k-points) and 10 s (147 k-points) on 4 vCPUs (AMD EPYC).", "Our DFT code, r²SCAN single point with band energies, 3 runs (8 atoms): from 8 s (36 k-points, bands at 3 k-points) to 14 s (36 k-points, bands at 39 k-points) on 4 vCPUs, summing to 34 s.", "Our DFT code, HSE06 single point (8 atoms, 75 k-points): 38 s on 16 vCPUs (AMD EPYC).", "Our DFT code, r²SCAN DFPT Γ-point phonons, permittivity and Born charges with their ground state (8 atoms, 5×5×5 k-mesh, 7×7×7 k-mesh for the density and further k-points of its own for the field's response): 1.8 min on 16 vCPUs (AMD EPYC).", "pydefect, finite-size charge corrections, 12 runs: 2 to 3 s each on 4 vCPUs (Intel Xeon), summing to 28 s.", "Its runs, timed or not, include those on the perfect crystal, and the semilocal search for the defect's structures."]}}